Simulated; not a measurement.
{"formula": "AmO2", "space_group": "Fm-3m", "property": "magnetic ordering temperature, exchange couplings and magnons", "method": {"name": "r²SCAN linear response, with a classical Monte Carlo", "program": "The DFT code and UppASD 6.0.2", "known_error": "Our tests had too few crystals with such spins to give its error, but a weak ferromagnet's temperature can be over ten times too high."}, "notes": ["These values belong to the calculated collinear order, which may well not be the real one, and another order would have others.", "The spins are turned slightly, with all the electrons free to relax, and the energy is mapped on E = −Σ J e·e over pairs of unit vectors, so a positive J favours parallel spins.", "The response is on a k-mesh of 2,197 points, with 42 empty bands and a smearing of 0.1 eV.", "The Curie–Weiss temperature is much rougher than an ordering temperature, and can have the wrong sign where couplings compete.", "The remaining notes are on the crystal's structure and ground state.", "Nearly all the compounds of Am from which the hull is built are copies of like elements' compounds, so a missing competing phase is likelier than usual.", "A partly filled 5f shell has several states in r²SCAN, and a calculation can end in one that is up to 0.1 eV per atom above the lowest, with another gap and another ranking of the magnetic orders. In our tests against measurement, r²SCAN bound trivalent americium too weakly, by about 0.8 eV for each Am atom, and tetravalent by 0.4. So it can make americium divalent where it really isn't.", "r²SCAN can give a metal moments that are too large, or that the real one lacks, and can choose the wrong order."], "caution": "Some of these results are doubtful; see the notes after them.", "values": {"curie_temperature_K": null}, "structure": {"cell": {"a": 5.382}, "sites": [["Am", "4a", 0, 0, 0], ["O", "8c", 0.25, 0.25, 0.25]], "relaxed_in": "r²SCAN", "starting_structure": "a measured one from the Crystallography Open Database"}, "ground_state": {"method": "r²SCAN", "program": "dft", "energy_above_hull_meV_per_atom": 0, "magnetic_order": "ferromagnetic"}, "notes_on_the_results": {"notes": ["Because of the f moments of Am, none of the figures below is given as a value.", "An oxide or a halide without a gap is often a false metal, whose couplings can be far from the real crystal's.", "In this calculation it is a metal. Its spins are Am 5.00 μB, with what they induce around them. The moment on O (0.18 μB) counts as induced, and not as a spin. Spin–orbit coupling is left out, and the functional describes the f moments of Am badly, so what follows may be far from the truth.", "The chief couplings in meV, each with the first atom's number of such neighbours: Am–Am +15.5 (12 at 3.81 Å), +2.1 (6 at 5.38 Å), +0.41 (24 at 6.59 Å).", "All of one atom's couplings add up to: Am +212 meV. The model fades them out between 7 and 14 Å, and each sum is of the faded ones, though the chief couplings are given whole.", "In the model this order is stable against every small turn, so no spiral, canting or other order lies lower.", "In a classical Monte Carlo (UppASD) it orders at 679 K, against 819 K in mean field. The Curie–Weiss temperature is +819 K.", "Magnons, by UppASD's linear spin-wave theory without anisotropy: their band is 107 meV wide, and the stiffness D of ħω = Dq² is 245 meV Å². That is an exchange stiffness A of 13 pJ/m. The higher magnons would be broadened by the electrons' spin flips.", "The remaining notes are on the crystal's structure and ground state.", "The ground state's moments on americium are the spins alone, without the orbital moments that spin–orbit coupling brings. The real moments on americium, and their order, may be quite different, or they may vanish.", "r²SCAN puts the filled 5f levels of americium too high and the empty ones too low, which can close a gap, and then makes its magnetic order unreliable. Such salts are usually insulators, so the real crystal may well have a gap.", "Spin–orbit coupling takes the ground state's density of states at the Fermi level from 0.70 to 0.87 per eV per atom. So large a change may come from a sharp peak, and is then unreliable."]}, "run_times": {"this_property": ["r²SCAN single point (3 atoms, 7×7×7 k-mesh, spin-polarised, light settings): 4 s on 4 vCPUs (AMD EPYC).", "r²SCAN single point with exchange couplings (3 atoms, 13×13×13 k-mesh, spin-polarised): 79 s on 16 vCPUs (AMD EPYC).", "UppASD, classical Heisenberg Monte Carlo temperature scan with the model's ground state and spin waves (1 spin and 160 couplings per cell, supercells of some thousands of spins): 22 s on 16 vCPUs (AMD EPYC).", "Together these used 27 vCPU-minutes."]}}